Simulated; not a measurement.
{"formula": "KYP2S7", "space_group": "P2_1/c", "property": "relaxed structure and formation energy", "method": {"name": "r²SCAN", "program": "dft", "known_error": "On compounds other than oxides and halides in our tests, it missed measured formation enthalpies by 0.06 eV per atom and volumes by 1.6% on average. Its competing phases and elements may have used any of our builds. Put on one zero, their energies agreed within 0.13 meV per atom in nine of ten, but about one magnetic run in fifty ended in another state."}, "notes": ["A learned potential took the relaxation's first steps, and DFT finished it. No distortion of lower symmetry was looked for, except any that an order of spins or orbitals brings, so the crystal may be unstable against one.", "The hull is built from a list of measured and predicted phases of these elements, in the same method. Most of those were relaxed by a learned potential and then loosely by DFT, which in a few left the potential's cell as it was.", "In our tests the cohesive energies of 22 transition metals missed by 0.4 eV per atom on average, and a compound carries its elements' errors in proportion.", "A label such as P1 counts that element's sites, in the structure's order.", "Our list of phases has no other structure of this formula, so none was compared.", "The gap in r²SCAN is typically 20 to 30% too narrow, by our tests."], "values": {"formation_energy_eV_per_atom": -1.061, "energy_above_hull_meV_per_atom": 0, "cohesive_energy_eV_per_atom": 4.01, "band_gap_eV": 3.04, "gap_is_direct": false, "least_direct_gap_eV": 3.06, "density_g_per_cm3": 2.57, "volume_Å3_per_atom": 24.38, "magnetic_order": "none", "dimensions_of_bonding": 3, "is_polar": false, "nearest_neighbours_Å": {"P–S": 2.01, "Y–S": 2.78, "K–S": 3.27}, "neighbours": {"K": "9 S at 3.27 to 3.95 Å [1 more S at 4.19 Å]", "Y": "8 S at 2.78 to 3.09 Å", "P1 and P2": "4 S at 2.01 to 2.14 Å", "S1, S3 and S5": "1 P at 2.01 to 2.03 Å, 1 Y at 2.78 to 2.87 Å and 2 K at 3.27 to 3.43 Å", "S2": "1 P at 2.01 Å, 1 Y at 2.93 Å and 2 K at 3.39 and 3.95 Å", "S4": "2 P at 2.12 and 2.14 Å (111° apart) and 1 K at 3.54 Å", "S6 and S7": "1 P at 2.03 Å and 2 Y at 2.84 to 3.09 Å"}, "shortest_distances_of_other_pairs_Å": {"K–P": 4.08}, "lowest_mixture_of_other_formulas": [{"formula": "K3Y3P4S16", "space_group": "C2/c", "share_of_atoms": 0.788, "formation_energy_eV_per_atom": -1.264, "structure_is_by_analogy": true}, {"formula": "P4S10", "space_group": "P-1", "share_of_atoms": 0.212, "formation_energy_eV_per_atom": -0.221, "structure_is_from": "the Materials Project"}], "energy_above_that_mixture_meV_per_atom": -19}, "structure": {"cell": {"a": 9.625, "b": 12.375, "c": 9.006, "beta": 90.15}, "sites": [["K", "4e", 0.1082, 0.1908, 0.1298], ["Y", "4e", 0.3582, 0.6426, 0.6073], ["P", "4e", 0.2252, 0.6052, 0.9766], ["P", "4e", 0.3203, 0.0346, 0.8018], ["S", "4e", 0.1296, 0.7105, 0.1129], ["S", "4e", 0.1318, 0.5569, 0.7887], ["S", "4e", 0.171, 0.5298, 0.4305], ["S", "4e", 0.2553, 0.0494, 0.5771], ["S", "4e", 0.353, 0.192, 0.8538], ["S", "4e", 0.4083, 0.6763, 0.9213], ["S", "4e", 0.4951, 0.5557, 0.3212]], "relaxed_in": "r²SCAN", "before_relaxation": {"source": "a guess, made by putting other elements into another crystal's structure, and relaxing or resizing it with learned potentials", "space_group": "P2_1/c", "cell": {"a": 9.665, "b": 12.359, "c": 9.014, "beta": 90.25}, "sites": [["K", "4e", 0.1033, 0.1912, 0.1304], ["Y", "4e", 0.3594, 0.6421, 0.6086], ["P", "4e", 0.2265, 0.6056, 0.9773], ["P", "4e", 0.3208, 0.0353, 0.8026], ["S", "4e", 0.1311, 0.7117, 0.1123], ["S", "4e", 0.1334, 0.5563, 0.7899], ["S", "4e", 0.1727, 0.5287, 0.4321], ["S", "4e", 0.2562, 0.0487, 0.5783], ["S", "4e", 0.3531, 0.1933, 0.8515], ["S", "4e", 0.4085, 0.6773, 0.9211], ["S", "4e", 0.4949, 0.5555, 0.322]]}}, "notes_on_the_results": {"notes": ["Through its 8 S, Y shares edges with 1 Y and 4 P, and corners with 2 Y. Through its 4 S, each P shares edges with 2 Y, and a corner with 1 P (P–S–P 111°). That count leaves out K.", "The formation energy is relative to bcc K, hcp Y (ferromagnetic in r²SCAN, unlike the real metal; the moments lower that metal by about 40 meV per Y atom), black P (measured enthalpies usually start from red P or else from white P, which lies higher) and orthorhombic S₈.", "The relaxed crystal is itself among the listed phases, one built by analogy with a form of KSmP₂S₇.", "No moments survive from a start with parallel spins.", "The band gap is indirect, from a point near k = (0, 0.36, 0) to a point near k = (0.03, 0.16, 0.19). At their nearest, the two edges' k-points lie 0.17 Å⁻¹ apart. The least direct gap lies at a point near k = (0.03, 0.25, 0.13). Here k is in the reciprocal axes of the conventional cell."]}, "run_times": {"relaxation_and_ground_state": ["The learned potential PET-MAD, first guess at the structure, which DFT may not use (44 atoms): 20 s on 4 vCPUs (AMD EPYC).", "r²SCAN single point, 2 runs (44 atoms): 17 s (12 k-points, spin-polarised) and 17 s (36 k-points) on 16 vCPUs (Intel Xeon).", "r²SCAN relaxation (44 atoms, 12 k-points, 8 steps): 24 s on 16 vCPUs (Intel Xeon).", "r²SCAN single point with band energies, 3 runs (44 atoms, 12 k-points): from 39 s (bands at 31 k-points) to 46 s (bands at 38 k-points) on 16 vCPUs (Intel Xeon), summing to 2.1 min.", "Together these used 50 vCPU-minutes."]}}